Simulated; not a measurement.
{"property": "binding energies and charge levels of a defect pair", "host": "cuprite Cu₂O", "formula": "Cu2O", "space_group": "Pn-3m", "defect": "Cl on a site of O next to Na on a site of Cu", "symbol": "Cl_O–Na_Cu", "method": "The defects' values and the gaps are calculated by DFT, and not measured. The main ones are the hybrid HSE06's, with r²SCAN's beside them where those were obtained. The program is the DFT code, a plane-wave PAW code, at 420 eV, with one mean-value k-point in each supercell. In every functional the cell is held at r²SCAN's lattice, and the host's sites and the distances between them are r²SCAN's. At each charge r²SCAN relaxed many starts in the small cell (sites, bonds made or broken, spins and random moves), and the best of those in the main cell. HSE06 then relaxed the best few at the charges that might be stable, with further starts where a carrier might settle on one atom. Charged cells have Kumagai and Oba's correction (Phys. Rev. B 89, 195205), by our own code, with the static permittivity. Band edges are the perfect crystal's in the same functional, a hybrid's from a coarse mesh plus r²SCAN's change to a fine one, and they aren't shifted to the measured gap. As a check of the size, r²SCAN's lowest structures were relaxed again in the large cell. There is no spin–orbit coupling, dispersion term or vibrational energy. Each run's spin is collinear and fixed. Open shells with no net spin were tried only on dangling bonds in a covalent crystal, or where some moments had turned over by themselves. Holes on separate anions were mostly tried only with parallel spins, so their net spin is undecided.", "known_error": "Against 60 measured levels of pairs, most of them in Si and none a deep one in an oxide, this method's HSE06 missed by 0.09 eV on average and by at most 0.42, so close levels or spins may be in the wrong order, and 14 of the 60 came out metastable or at or beyond a band's edge. Against 18 measured binding energies HSE06 missed by 0.21 eV on average and by at most 0.74, nearly always binding too strongly. Other functionals' values weren't checked against measurements. Levels in wide-gap oxides and nitrides are probably less sure, since they move with the share of exact exchange. The large cell moved about 95% of r²SCAN's levels and bindings by 0.09 eV or less, though it tends to move a layered host's further. Searching 61 defects again, with three times the random moves, found a lower state in HSE06 for 5 of them, by 0.2 to 0.5 eV, and at 7 of 183 stable charges.", "definitions": "The two parts are nearest neighbours of their kinds of site, except where an atom has left its site and joins them, and an interstitial lies beside its partner or on an atom beside it. A binding energy is the separate parts' energy less the pair's, so it's positive where they attract. At a fixed charge the parts share it in the cheapest way that their counted states allow, which may leave a hole (h⁺) or an electron (e⁻) to the crystal. At a given Fermi level each has its own stable charge, and electrons come and go at that level. A neutral defect is the lowest of its neutral state and its charged ones with their carriers given to the crystal, at the band's edge or self-trapped. Each charge has the lowest sites, shape and spin that were found for it, so a level may join states on unlike sites. Levels are thermodynamic. Stable charges, structures and unlabelled values are HSE06's. A level at or just beyond an edge is of a localised state, and may lie inside the real gap, above all where HSE06's is too narrow. Another functional's values are for the same charges, from its own valence band, and may lie outside its own gap. They're left out where no such state was obtained in it, or its lowest isn't counted. A state isn't counted if a carrier has over 30% of its weight spread on the far half of the atoms, so shallow, hydrogen-like levels are missing, and such a donor or acceptor shows as charged across the gap. Nor is one in which the host breaks down at an extreme charge, by joining its anions with more holes than the parts bring or by further atoms leaving their sites, though most that have a milder charge's shape do count, as do most pairs with v_O at +2. Such states weren't searched in full. A state's energy is its cell's less the perfect cell's, with its electrons exchanged at the valence band's top and no reservoir for its atoms. Its nearest atoms are in Å from its middle. An atom's moment is the spin in its share of the cell, which can be a neighbour's dangling bond's. A small v is a vacancy.", "notes_with_values_in_HSE06_unless_they_name_another_method": ["Some of these results are doubtful; see the notes after them."], "band_gap_eV": {"HSE06": 2.03, "r2SCAN": 0.79}, "binding_energies": {"at_fixed_charge": [{"reaction": "Cl_O(+1) + Na_Cu(0) → Cl_O–Na_Cu(+1)", "binding_eV": {"HSE06": 0.28, "r2SCAN": 0.48, "r2SCAN_in_the_large_cell": 0.47}}, {"reaction": "Cl_O(-1) + Na_Cu(0) → Cl_O–Na_Cu(-1)", "binding_eV": {"HSE06": 0.3, "r2SCAN": 0.46}}], "by_fermi_level_in_HSE06": [{"fermi_level": "the valence band's top", "reaction": "Cl_O(+1) + Na_Cu(0) → Cl_O–Na_Cu(+1)", "binding_eV": {"HSE06": 0.28}}, {"fermi_level": "mid-gap", "reaction": "Cl_O(+1) + Na_Cu(0) → Cl_O–Na_Cu(+1)", "binding_eV": {"HSE06": 0.28}}, {"fermi_level": "the conduction band's bottom", "reaction": "Cl_O(-1) + Na_Cu(0) → Cl_O–Na_Cu(-1)", "binding_eV": {"HSE06": 0.3}}], "between_neutral_defects_in_HSE06": {"binding_eV": {"HSE06": 0.4}, "with_their_carriers_in_the_crystal": []}}, "stable_charges_in_HSE06": [1, -1], "charge_transition_levels": [{"transition": "(+1/-1)", "above_valence_band_eV": {"HSE06": 1.26, "r2SCAN": 0.22}, "below_conduction_band_in_HSE06_eV": 0.77}], "levels_of_metastable_charges_between": [{"transition": "(+1/0)", "above_valence_band_eV": {"HSE06": 1.27, "r2SCAN": 0.06}, "below_conduction_band_in_HSE06_eV": 0.76}, {"transition": "(0/-1)", "above_valence_band_eV": {"HSE06": 1.25, "r2SCAN": 0.39}, "below_conduction_band_in_HSE06_eV": 0.78}], "parts_alone": {"Cl_O": {"stable_charges_in_HSE06": [1, -1], "charge_transition_levels": [{"transition": "(+1/-1)", "above_valence_band_eV": {"HSE06": 1.27, "r2SCAN": 0.21, "r2SCAN_in_the_large_cell": 0.27}, "below_conduction_band_in_HSE06_eV": 0.76}], "levels_of_metastable_charges_between": [{"transition": "(+1/0)", "above_valence_band_eV": {"HSE06": 1.39, "r2SCAN": 0.02, "r2SCAN_in_the_large_cell": -0.01}, "below_conduction_band_in_HSE06_eV": 0.64}, {"transition": "(0/-1)", "above_valence_band_eV": {"HSE06": 1.14, "r2SCAN": 0.4, "r2SCAN_in_the_large_cell": 0.55}, "below_conduction_band_in_HSE06_eV": 0.89}]}, "Na_Cu": {"stable_charges_in_HSE06": [0], "charge_transition_levels": []}}, "states": [{"method": "HSE06", "charge": 1, "stable_for_fermi_levels_eV": [0.0, 1.26], "net_spin_μB": 0, "structure": "One Cl lies on a 4-fold site of O, with 3 Cu at 2.12 to 2.16 Å and 1 Na at 2.50 Å. One Na lies between the sites, with 3 O at 2.13 to 2.44 Å, 1 Cl at 2.50 Å and 2 Cu at 2.57 to 2.63 Å. A 2-fold site of Cu is empty, 1.74 Å from the Cl and 1.32 Å from the Na. Those two atoms are 2.50 Å apart. Of the host's other atoms, these have drawn together: Cu–Cu from 3.00 to 2.42 Å.", "energy_eV": {"HSE06": 4622.735}, "of_which_Kumagai_Oba_correction_eV": 0.18, "nearest_atoms": ["Cl 0.74 -0.36 1.09", "Na -0.44 -0.17 -1.10", "O -1.51 1.67 -1.07", "Cu 2.02 0.75 2.36", "Cu -0.44 -1.67 2.29", "Cu 2.05 -1.72 0.05", "O 0.76 -0.55 -3.09", "O -1.27 -2.46 -1.03", "Cu -0.17 -2.22 -2.63"]}, {"method": "HSE06", "charge": 0, "stable_for_fermi_levels_eV": null, "net_spin_μB": 1, "structure": "One Cl lies between the sites, with 4 Cu at 2.29 to 2.79 Å, 1 Na at 2.45 Å and 1 O at 2.92 Å. One Na lies between the sites, with 3 O at 2.19 to 2.45 Å, 1 Cl at 2.45 Å and 4 Cu at 2.56 to 2.83 Å. A 4-fold site of O is empty, 1.25 Å from the Cl and 2.33 Å from the Na. A 2-fold site of Cu is empty, 1.39 Å from the Cl and 1.23 Å from the Na. The two empty sites are 1.84 Å apart. Those two atoms are 2.45 Å apart. Of the host's other atoms, these have drawn together: Cu–Cu from 3.00 to 2.44 Å, Cu–Cu from 3.00 to 2.45 Å, Cu–Cu from 3.00 to 2.46 Å and Cu–Cu from 3.00 to 2.50 Å. No atom near it has a moment of 0.1 μB.", "energy_eV": {"HSE06": 4624.008}, "of_which_Kumagai_Oba_correction_eV": 0}, {"method": "HSE06", "charge": -1, "stable_for_fermi_levels_eV": [1.26, 2.03], "net_spin_μB": 0, "structure": "One Cl lies between the sites, with 3 Cu at 2.25 to 2.45 Å, 1 Na at 2.42 Å and 1 O at 2.87 Å. One Na lies 0.83 Å from a 2-fold site of Cu, with 3 O at 2.23 to 2.75 Å, 1 Cl at 2.42 Å and 2 Cu at 2.63 to 2.65 Å. A 4-fold site of O is empty, 2.10 Å from the Cl and 4.35 Å from the Na. Those two atoms are 2.42 Å apart. Of the host's other atoms, these have drawn together: Cu–Cu from 3.00 to 2.49 Å, Cu–Cu from 3.00 to 2.49 Å, Cu–Cu from 3.00 to 2.37 Å, Cu–Cu from 3.00 to 2.51 Å and Cu–Cu from 3.00 to 2.52 Å.", "energy_eV": {"HSE06": 4625.254}, "of_which_Kumagai_Oba_correction_eV": 0.223, "nearest_atoms": ["Cl -0.07 -0.28 -0.31", "Na -1.93 0.78 0.81", "Cu 1.61 0.48 -1.60", "Cu 1.60 -1.59 0.48", "Cu 3.25 0.28 0.31", "Cu 3.24 -1.40 -1.38", "O -0.23 1.79 1.84", "O -2.90 -0.66 -0.65", "Cu -1.62 -1.62 -1.66"], "next_state_found": {"method": "HSE06", "higher_by_eV": {"HSE06": 0.14}, "net_spin_μB": 0, "structure": "One Cl lies between the sites, with 5 Cu at 2.42 to 2.98 Å, 1 Na at 2.43 Å and 1 O at 2.83 Å. One Na lies between the sites, with 3 O at 2.24 to 2.54 Å, 1 Cl at 2.43 Å and 3 Cu at 2.57 to 2.87 Å. A 4-fold site of O is empty, 1.55 Å from the Cl and 2.14 Å from the Na. A 2-fold site of Cu is empty, 1.44 Å from the Cl and 1.15 Å from the Na. The two empty sites are 1.84 Å apart. Those two atoms are 2.43 Å apart. Of the host's other atoms, these have drawn together: Cu–Cu from 3.00 to 2.48 Å, Cu–Cu from 3.00 to 2.41 Å, Cu–Cu from 3.00 to 2.41 Å and Cu–Cu from 3.00 to 2.44 Å."}}], "search": {"charges_tried": [-3, -2, -1, 0, 1, 2, 3], "r2SCAN_relaxations_in_the_small_cell": 423, "r2SCAN_relaxations_in_the_main_cell": 50, "HSE06_relaxations": 16}, "host_crystal": {"lattice": "relaxed in r²SCAN", "primitive_cell_Å": ["4.2457 0.0000 0.0000", "0.0000 4.2457 0.0000", "0.0000 0.0000 4.2457"], "atoms_Å": ["Cu 0.0000 0.0000 0.0000", "Cu 0.0000 2.1228 2.1228", "Cu 2.1228 2.1228 0.0000", "Cu 2.1228 0.0000 2.1228", "O 1.0614 1.0614 1.0614", "O 3.1842 3.1842 3.1842"], "static_permittivity_in_r2SCAN_xx_yy_zz": [9.2, 9.2, 9.2], "supercells": {"small": {"atoms": 72, "nearest_image_Å": 10.4}, "main": {"atoms": 120, "nearest_image_Å": 12.7, "matrix": [[-2, 1, 2], [2, -2, 1], [2, 1, 2]], "k_point": [0.23, -0.23, 0.25]}, "large": {"atoms": 240, "nearest_image_Å": 15.9}}}, "notes_on_the_results": {"notes_with_values_in_HSE06_unless_they_name_another_method": ["Cl_O–Na_Cu(-1) has rearranged so that its parts' sites are 3.52 Å apart, against 1.84 Å for the nearest such sites, so its binding and levels aren't those of a plain pair on nearest sites. One on neighbouring sites was 0.14 eV higher.", "Cl_O(-1) has more of the host's atoms off their sites than at +1, so its further carriers may be held by the rearranged host as much as by the defect."]}, "run_times": ["search of many r²SCAN relaxations, four at a time, in the small cell, 10 runs (72 atoms): 961 to 2,668 s each on 16 vCPUs (AMD EPYC).", "r²SCAN relaxation, in the main cell, 51 runs: 57 to 506 s each on 8 vCPUs (AMD EPYC, Intel Xeon).", "HSE06 band edges, in the primitive cell (6 atoms): 10 s on 32 vCPUs (AMD EPYC).", "r²SCAN band edges, in the primitive cell, 2 runs (6 atoms): 4 to 7 s each on 32 vCPUs (AMD EPYC).", "HSE06 relaxation, in the main cell, 17 runs: 5 to 19 s each on one H100.", "r²SCAN relaxation, in the large cell, 4 runs: 5 to 12 s each on one H100."]}